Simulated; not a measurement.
{"material": "amorphous SiO₂/largely crystalline HfO₂ with an oxide layer of Gd, at 10.9×10¹⁴ cations/cm²", "family": "thinner and thicker dipole layers between amorphous silica and largely crystalline hafnia", "design": {"dopant": "Gd", "codopant": null, "share": 50, "cations": 12}, "added_cations_1e14_per_cm2": {"Gd": 10.88}, "method": "Learned potentials made this structure. NEP89 quenched the two films, and PET-MAD relaxed them, and then, with every mass set to 25 u, melted the middle of the stack at 5000 K, held it at 3200 K for 4.5 ps, cooled it to 1400 K in 9 ps and then to 100 K, and relaxed it. r²SCAN in VASP at 420 eV (PAW, Γ point, dipole correction) then relaxed it for up to 12 steps, towards 0.12 eV/Å. Atoms tagged 0 stayed where the potentials put them, and those tagged 2 moved as one body. A threshold shift is the vacuum step of a blank, which is the same stack with a layer of HfO₂, less this stack's. The learned potential is poor for open 4f shells, so it melted Y in place of Gd, and only the DFT relaxation tells the two apart. There Gd is trivalent, with its 4f electrons held in the core, so their levels are left out of the gap. Our DFT code has no PAW file of Eu, Gd or Yb with 4f in the core, so VASP calculated these cells. The undoped ones are our DFT code's. The blank's layer has as many cations as this one. What HSE06 adds to the blank is taken from a blank with eight. No cell was tested for whether bonds still join the silica to the hafnia.", "check_against_measurements": "At this dose the method failed its check. With La, Al and Y, mean shifts from the blank were 0.37 V off, where predicting no shift gives 0.29, though the three came out in the measured order. From the stack with no layer, which wasn't the check's zero, they were 0.20 V off. The measured values were interpolated or scaled from other doses, and the other elements and quantities are unchecked at this one. Measured with Gd alone, in other stacks: about −0.35 V from a cap of unknown dose, though +0.11 V without the gate's silicon overlayer (Caraveo-Frescas et al., Applied Physics Letters, 2012).", "limits": "There is no silicon channel, gate metal or fixed charge, and the layer was put at the interface by hand. The potentials have no explicit long-range electrostatics. PET-MAD's energies favour large dipoles more than r²SCAN's do, so it probably exaggerates differences between layers. The slab's free faces can set its gap. The melt's height is fixed by an assumed volume for each oxide, which the added thickness mostly repeats.", "note": "This is one small glass. Its step scatters from glass to glass by 0.6 to 1.2 V, depending on the layer, so only the mean of many is a prediction. A state's shares are of its weight inside VASP's PAW spheres, and another division would give other shares.", "zero_of_the_shifts": "The blank only adds HfO₂ to HfO₂, which should shift nothing, yet its vacuum step lies 0.41 ± 0.05 V from that of the stack with no layer, for an unknown cause. So the zero of these shifts is unsure by about that much, and those from the blank were mostly more negative than the measured ones.", "threshold_shift_of_all_cells_V": {"mean": -0.701, "standard_error": 0.078, "cells": 128, "mean_from_the_stack_with_no_layer": -0.291}, "r2SCAN": {"vacuum_step_hafnia_less_silica_eV": -0.247, "slab_gap_eV": 4.143, "highest_filled_state_shares": {"O": 0.9, "Si": 0.0, "Hf": 0.06, "Gd": 0.04}, "lowest_empty_state_shares": {"O": 0.51, "Si": 0.32, "Hf": 0.02, "Gd": 0.15}, "threshold_shift_V": -1.676, "largest_force_left_eV_per_angstrom": 0.177, "dopants": {"Gd": {"effective_coordination_number": 5.14, "oxygen_bond_angstrom": 2.293, "share_of_its_oxygens_on_Si": 0.5, "share_of_its_oxygens_on_Hf": 0.54}}, "Si_O_Si_bridges": 38, "oxygens_on_one_Si": 20, "O_O_bonds": 0}, "structure_from_the_learned_potentials": {"cell_angstrom": [10.5, 10.5, 31.0], "elements": "O O O O O O Si O Si Si Si O O O O O Si Si Si O O O O O O Si Si Si O O O Si O O O O Si O O O O Si O O O O Si Si O O Si Si O O Si O O O O O Si Si Si Si O O O Si O O O Si O O Hf O O Hf Hf Hf O O O Hf O O O O Hf O O O Hf O O Hf O O O O Hf O Hf O O Hf O O O O O O Hf Hf Hf O Hf Hf O O O Hf Hf O Hf O O O Hf O Hf O O O O O O O O Hf Hf O O Hf Gd O Gd Gd Gd O O O O O Gd O Gd Gd O O Gd Gd Gd O O Gd O O Gd O O O O O", "tags": "010001100100101110101101100111011110100001101111011100001100000110101010222211121121122122122121222111221222211122111111122211121211212121222211111111111111111111111111111111", "positions_angstrom": [[2.609, 7.785, 8.374], [2.934, 7.322, 10.936], [5.663, 5.964, 8.591], [4.306, 8.141, 6.426], [8.296, 1.01, 6.263], [5.04, 8.1, 12.208], [6.158, 8.521, 13.314], [8.242, 5.737, 7.586], [5.286, 4.387, 8.525], [7.622, 3.326, 16.697], [10.488, 8.053, 6.54], [6.395, 3.799, 7.516], [5.173, 2.054, 14.125], [2.153, 3.563, 5.806], [5.058, 3.786, 10.001], [9.247, 9.355, 10.137], [1.896, 7.093, 9.734], [8.825, 5.439, 6.1], [9.632, 7.877, 9.547], [3.838, 4.085, 7.863], [2.28, 3.134, 10.108], [2.764, 9.474, 12.582], [0.274, 1.742, 6.096], [7.986, 7.68, 16.191], [0.464, 10.43, 13.462], [6.728, 1.001, 6.593], [0.624, 3.317, 6.34], [9.345, 2.776, 11.396], [8.211, 7.073, 9.611], [10.262, 3.764, 10.432], [6.477, 1.127, 8.221], [5.42, 0.467, 9.277], [8.068, 4.501, 15.704], [6.043, 0.34, 10.724], [4.067, 1.413, 9.342], [6.797, 8.0, 7.61], [1.043, 4.019, 9.447], [1.538, 8.068, 6.022], [9.853, 0.628, 8.29], [2.889, 5.972, 6.351], [6.051, 10.086, 6.169], [3.436, 8.022, 12.309], [0.914, 0.333, 10.47], [4.785, 4.361, 5.446], [4.05, 2.24, 11.809], [1.612, 5.53, 9.424], [3.852, 2.717, 10.248], [9.958, 0.339, 9.848], [9.567, 6.902, 5.802], [7.955, 3.151, 12.042], [6.384, 7.64, 16.15], [9.903, 1.162, 13.754], [9.976, 4.324, 5.77], [4.895, 9.647, 8.49], [7.15, 6.618, 8.403], [6.222, 2.207, 5.609], [5.783, 9.069, 16.65], [0.41, 7.497, 10.518], [7.487, 4.775, 5.337], [0.604, 3.731, 7.894], [3.409, 4.463, 6.329], [5.507, 8.925, 7.172], [6.265, 3.812, 5.895], [4.058, 2.965, 13.378], [7.596, 8.211, 12.717], [0.049, 7.833, 8.192], [10.409, 2.262, 12.596], [2.859, 7.511, 6.79], [5.907, 7.427, 14.554], [9.984, 9.557, 6.191], [9.927, 6.724, 17.708], [9.77, 0.587, 6.683], [8.879, 3.574, 23.649], [1.886, 8.825, 23.656], [7.129, 10.238, 24.134], [3.629, 1.179, 25.663], [3.689, 2.842, 18.788], [3.824, 1.007, 19.627], [3.044, 6.064, 20.551], [5.381, 2.326, 25.237], [0.11, 4.895, 22.099], [2.225, 0.447, 15.501], [3.634, 8.87, 25.614], [8.933, 8.432, 18.129], [5.528, 4.701, 19.86], [1.882, 6.103, 23.846], [7.132, 6.429, 25.658], [7.515, 1.698, 16.217], [7.131, 4.988, 24.133], [1.882, 3.575, 23.652], [7.124, 7.586, 18.74], [5.384, 3.572, 23.65], [3.63, 10.238, 24.138], [5.173, 9.837, 19.719], [8.881, 8.822, 23.652], [4.468, 4.395, 17.95], [0.132, 6.429, 25.661], [5.38, 0.851, 23.849], [7.131, 1.18, 25.659], [10.444, 7.65, 14.172], [9.426, 1.148, 17.174], [1.757, 7.516, 21.059], [8.88, 2.326, 25.234], [3.632, 3.62, 25.608], [7.067, 4.922, 22.056], [1.883, 7.574, 25.238], [1.881, 0.852, 23.848], [0.13, 1.18, 25.661], [3.633, 6.427, 25.659], [2.206, 1.431, 20.896], [7.482, 2.518, 21.108], [3.571, 4.565, 21.899], [0.131, 10.239, 24.137], [3.631, 4.988, 24.133], [8.846, 3.941, 21.517], [10.192, 2.501, 20.991], [5.602, 3.451, 21.479], [1.882, 9.508, 21.287], [2.593, 8.501, 16.705], [10.336, 9.721, 16.988], [0.502, 4.571, 16.357], [5.382, 7.575, 25.234], [1.881, 2.325, 25.236], [0.13, 8.871, 25.612], [6.823, 6.289, 20.182], [4.928, 1.735, 21.071], [7.15, 10.221, 22.008], [8.881, 0.85, 23.846], [1.559, 3.23, 21.452], [5.379, 8.823, 23.65], [5.61, 9.023, 21.475], [7.288, 7.621, 21.567], [5.382, 6.1, 23.844], [0.054, 9.997, 21.995], [7.129, 8.871, 25.609], [2.417, 9.782, 19.353], [7.131, 3.622, 25.611], [4.81, 7.246, 20.644], [0.128, 3.622, 25.608], [0.131, 4.99, 24.134], [8.882, 7.575, 25.238], [8.882, 6.102, 23.847], [8.72, 5.375, 20.068], [1.892, 10.311, 17.337], [4.338, 8.321, 18.224], [3.003, 7.229, 13.68], [8.742, 0.606, 20.8], [4.217, 5.836, 14.87], [1.997, 0.972, 12.187], [2.522, 2.625, 13.757], [4.455, 4.49, 13.278], [3.456, 6.139, 18.63], [3.708, 9.825, 22.019], [3.48, 4.235, 16.187], [9.553, 6.108, 15.603], [8.541, 0.425, 13.325], [6.678, 1.326, 12.506], [10.427, 4.732, 18.434], [8.505, 0.142, 18.639], [6.156, 3.581, 17.31], [9.492, 7.63, 21.782], [5.48, 0.642, 15.904], [1.748, 8.862, 14.661], [10.098, 1.775, 15.21], [5.385, 6.498, 16.788], [1.694, 2.814, 15.851], [0.841, 1.662, 17.659], [1.636, 4.553, 19.957], [9.537, 8.837, 12.635], [9.594, 8.592, 19.964], [8.993, 1.413, 10.556], [5.94, 10.016, 13.903], [8.863, 3.112, 17.823], [3.934, 0.444, 17.58]]}, "structure_after_r2SCAN": {"cell_angstrom": [10.5, 10.5, 31.0], "elements": "O O O O O O Si O Si Si Si O O O O O Si Si Si O O O O O O Si Si Si O O O Si O O O O Si O O O O Si O O O O Si Si O O Si Si O O Si O O O O O Si Si Si Si O O O Si O O O Si O O Hf O O Hf Hf Hf O O O Hf O O O O Hf O O O Hf O O Hf O O O O Hf O Hf O O Hf O O O O O O Hf Hf Hf O Hf Hf O O O Hf Hf O Hf O O O Hf O Hf O O O O O O O O Hf Hf O O Hf Gd O Gd Gd Gd O O O O O Gd O Gd Gd O O Gd Gd Gd O O Gd O O Gd O O O O O", "tags": "010001100100101110101101100111011110100001101111011100001100000110101010222211121121122122122121222111221222211122111111122211121211212121222211111111111111111111111111111111", "positions_angstrom": [[2.609, 7.785, 8.374], [2.932, 7.336, 10.938], [5.663, 5.964, 8.591], [4.306, 8.141, 6.426], [8.296, 1.01, 6.263], [5.077, 8.097, 12.195], [6.212, 8.578, 13.267], [8.242, 5.737, 7.586], [5.286, 4.387, 8.525], [7.685, 3.344, 16.647], [10.488, 8.053, 6.54], [6.395, 3.799, 7.516], [5.216, 2.14, 14.106], [2.153, 3.563, 5.806], [5.089, 3.771, 9.99], [9.193, 9.363, 10.08], [1.898, 7.106, 9.739], [8.825, 5.439, 6.1], [9.617, 7.884, 9.54], [3.838, 4.085, 7.863], [2.303, 3.141, 10.089], [2.805, 9.474, 12.574], [0.274, 1.742, 6.096], [8.091, 7.798, 16.152], [0.549, 10.487, 13.534], [6.728, 1.001, 6.593], [0.624, 3.317, 6.34], [9.389, 2.807, 11.398], [8.213, 7.055, 9.609], [10.291, 3.787, 10.419], [6.477, 1.127, 8.221], [5.426, 0.462, 9.283], [8.103, 4.526, 15.648], [6.052, 0.347, 10.725], [4.069, 1.406, 9.34], [6.797, 8.0, 7.61], [1.065, 4.029, 9.439], [1.538, 8.068, 6.022], [9.853, 0.628, 8.29], [2.889, 5.972, 6.351], [6.051, 10.086, 6.169], [3.474, 8.024, 12.309], [0.854, 0.272, 10.521], [4.785, 4.361, 5.446], [4.094, 2.265, 11.795], [1.621, 5.544, 9.419], [3.874, 2.719, 10.24], [9.921, 0.34, 9.849], [9.567, 6.902, 5.802], [8.032, 3.226, 12.08], [6.488, 7.714, 16.122], [9.984, 1.221, 13.768], [9.976, 4.324, 5.77], [4.895, 9.647, 8.49], [7.15, 6.618, 8.403], [6.222, 2.207, 5.609], [5.857, 9.134, 16.611], [0.404, 7.518, 10.508], [7.487, 4.775, 5.337], [0.604, 3.731, 7.894], [3.409, 4.463, 6.329], [5.507, 8.925, 7.172], [6.265, 3.812, 5.895], [4.098, 3.026, 13.341], [7.648, 8.319, 12.639], [0.049, 7.833, 8.192], [10.477, 2.278, 12.563], [2.859, 7.511, 6.79], [6.015, 7.498, 14.527], [9.984, 9.557, 6.191], [9.99, 6.787, 17.697], [9.77, 0.587, 6.683], [9.004, 3.61, 23.599], [2.011, 8.861, 23.606], [7.255, 10.274, 24.084], [3.755, 1.215, 25.613], [3.754, 2.899, 18.776], [3.922, 1.074, 19.656], [3.149, 6.134, 20.528], [5.506, 2.362, 25.187], [0.231, 4.934, 22.061], [2.392, 0.5, 15.534], [3.76, 8.906, 25.564], [9.008, 8.512, 18.075], [5.681, 4.74, 19.807], [2.008, 6.139, 23.796], [7.257, 6.465, 25.608], [7.618, 1.733, 16.143], [7.256, 5.024, 24.083], [2.007, 3.611, 23.602], [7.229, 7.647, 18.715], [5.509, 3.608, 23.6], [3.756, 10.274, 24.088], [5.284, 9.914, 19.726], [9.006, 8.859, 23.602], [4.573, 4.432, 17.959], [0.258, 6.465, 25.611], [5.505, 0.887, 23.799], [7.257, 1.216, 25.609], [10.516, 7.663, 14.126], [9.514, 1.199, 17.121], [1.868, 7.59, 20.999], [9.005, 2.362, 25.184], [3.758, 3.657, 25.558], [7.186, 4.989, 22.016], [2.009, 7.61, 25.188], [2.007, 0.889, 23.798], [0.256, 1.217, 25.611], [3.758, 6.463, 25.609], [2.312, 1.505, 20.909], [7.596, 2.581, 21.107], [3.697, 4.65, 21.865], [0.256, 10.276, 24.087], [3.757, 5.024, 24.082], [8.96, 3.988, 21.489], [10.318, 2.618, 20.861], [5.74, 3.517, 21.445], [2.001, 9.57, 21.296], [2.661, 8.557, 16.764], [10.439, 9.784, 16.923], [0.61, 4.637, 16.354], [5.507, 7.611, 25.184], [2.007, 2.362, 25.186], [0.256, 8.907, 25.562], [6.934, 6.354, 20.159], [5.027, 1.825, 21.063], [7.262, 10.267, 21.968], [9.006, 0.886, 23.796], [1.674, 3.316, 21.414], [5.505, 8.859, 23.6], [5.732, 9.065, 21.455], [7.402, 7.681, 21.524], [5.507, 6.136, 23.794], [0.18, 10.056, 21.963], [7.254, 8.908, 25.559], [2.507, 9.865, 19.366], [7.257, 3.658, 25.56], [4.931, 7.297, 20.611], [0.254, 3.658, 25.558], [0.256, 5.026, 24.084], [9.007, 7.611, 25.187], [9.007, 6.138, 23.796], [8.844, 5.48, 20.084], [1.988, 10.374, 17.371], [4.451, 8.38, 18.242], [3.048, 7.232, 13.678], [8.865, 0.62, 20.713], [4.343, 5.874, 14.851], [2.064, 0.974, 12.176], [2.567, 2.691, 13.733], [4.486, 4.548, 13.194], [3.584, 6.172, 18.62], [3.833, 9.887, 21.98], [3.592, 4.3, 16.187], [9.623, 6.127, 15.57], [8.618, 0.489, 13.344], [6.728, 1.373, 12.512], [10.507, 4.779, 18.453], [8.536, 0.167, 18.516], [6.203, 3.552, 17.251], [9.64, 7.653, 21.724], [5.509, 0.725, 15.918], [1.81, 8.878, 14.73], [10.192, 1.867, 15.206], [5.545, 6.543, 16.781], [1.835, 2.862, 15.886], [0.904, 1.692, 17.676], [1.774, 4.643, 19.938], [9.636, 8.888, 12.614], [9.637, 8.727, 19.918], [8.99, 1.45, 10.552], [5.959, 10.067, 13.855], [8.921, 3.15, 17.778], [4.011, 0.493, 17.619]]}, "run_times": ["melt and quench of 2 cells with the learned potential PET-MAD, 64 runs (174 atoms): 2,160 to 6,438 s each on 4 vCPUs (AMD EPYC, Intel Xeon).", "r²SCAN relaxation in VASP, 128 runs (174 atoms): 1,332 to 7,507 s each on 16 vCPUs (AMD EPYC, Intel Xeon).", "HSE06 single point in VASP, 4 runs (174 atoms): 1,498 to 1,744 s each on 16 vCPUs (AMD EPYC)."]}